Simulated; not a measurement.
{"formula": "ZnSnO3", "space_group": "R-3", "property": "point defect", "of": {"defect": "interstitial Sn"}, "method": {"name": "r²SCAN supercell at one k-point, searched from several starting structures in PBEsol, corrected for its size, and set against HSE06's band edges", "program": "VASP 6.6.1, with our DFT code for the band edges and the permittivity, and pydefect 0.10.1 for the correction", "known_error": "This sort of defect wasn't checked systematically, but donors' levels deeper than 0.1 eV were 0.4 eV from measured ones on average, and anion vacancies' 0.6 eV; formation energies were 0.5 eV off for Schottky and Frenkel pairs, nearly all in halides, and a like calculation of neutral oxygen vacancies was 0.8 eV off."}, "notes": ["Charges from +4 to 0 were calculated, in a supercell of 80 atoms whose images lie 10.6 Å apart. There, at one mean-value k-point, away from Γ, VASP relaxed 18 defect structures with PBEsol, and then, with r²SCAN, the best at each charge that the defect held. A relaxation stops, often at its first step in the second functional, once it is predicted to gain under 4 meV more in the first or 8 meV in the second, and that gain is counted. One that runs out of steps may have up to 50 meV left. The size correction (after Kumagai and Oba) uses a static permittivity of 11.8 to 17.7 by axis.", "The remaining notes are on the crystal's structure and ground state.", "A real form can lie above another if it is made at high pressure or temperature. DFT can also misrank two forms, as r²SCAN puts rutile above anatase, and hcp Co above bcc.", "The gap of an oxide of Zn, Cd, In or tetravalent Sn in r²SCAN is often half the real one."], "caution": "Some of these results are doubtful; see the notes after them.", "values": {"stable_charges": null, "transition_levels": null, "formation_energy_with_fermi_level_at_valence_band_top_eV": null, "formation_energy_with_fermi_level_in_mid_gap_eV": null}, "structure": {"cell": {"a": 5.3, "c": 14.058}, "sites": [["Zn", "6c", 0, 0, 0.1351], ["Sn", "6c", 0, 0, 0.3503], ["O", "18f", 0.0074, 0.3061, 0.2519]], "relaxed_in": "r²SCAN", "starting_structure": "a calculated one from the Materials Project"}, "ground_state": {"method": "r²SCAN", "program": "our DFT code", "energy_above_hull_meV_per_atom": 55, "magnetic_order": "none"}, "notes_on_the_results": {"notes": ["The band edges are HSE06's, by our DFT code, 3.4 eV apart. Aligned by the mean electrostatic potential, HSE06's valence-band top lies 0.91 eV below r²SCAN's, and its conduction-band bottom 0.24 eV above r²SCAN's, whose gap is 2.21 eV with the supercell's settings. These values leave out spin–orbit coupling, which hardly changes the ground state's gap. Unless it is said below, a deep level stays put while those edges move, so its depth changes by that edge's shift.", "The defect's levels aren't settled, since at a charge of +4 the whole cell rearranged. Started from the same rearrangement, the perfect supercell gains nothing that matters in PBEsol, so the rearrangement is the defect's own, and reaches too far for this cell.", "The study goes on without counting those runs of the defect, so none of the numbers below is settled. As the Fermi level rises through the gap, the defect's charge goes from +4 to +3, then +2, then +1, then 0. (+4/+3) lies 2.99 eV above the valence-band top and 0.36 eV below the conduction-band bottom: its electron traps itself on a single Sn (one with 6 O neighbours), though it is at the point of spreading. That comes from the closed shell's own orbital, counted from the band edge, which avoids the self-interaction that spreads such a carrier. This level moves with that edge, so HSE06's shift is no part of its depth. In our tests an electron that spreads this far over its neighbours came out up to 1 eV deeper than in HSE06, where that charge often wasn't stable. (+3/+2) isn't settled: at a charge of +2, a further electron may well be held like the one before it, but this method can't show by how much. (+2/+1) isn't settled: at a charge of +2, a further electron may well be held like the one before it, but this method can't show by how much. (+1/0) isn't settled: at a charge of +1, a further electron may well be held like the one before it, but this method can't show by how much. It isn't known whether the defect can turn negative.", "At a charge of +4, it has 6 O at 2.02 to 2.20 Å, and one Zn atom has moved 3.2 Å away from it. At a charge of +3 the defect has the trapped electron. 32% of its orbital is on one Sn, with 25% in all on three O nearby. The Sn's 6 bonds to O, of 2.02 to 2.20 Å, lengthen by between 0.09 and 0.21 Å.", "Formation energy, not settled: −1.68 eV with the Fermi level in mid-gap (−8.39 eV at the valence-band top and 4.43 eV or less at the conduction-band bottom), under the conditions of growth that favour the defect most, with a chemical potential, counted from the element at 0 K, of 0.00 eV for Sn, in equilibrium with elemental Sn. Under the conditions that favour it least, it costs 3.41 eV more. Where the energy is below zero, the defect would form until it had moved the Fermi level. These energies put the crystal 55 meV per atom above its competing phases of other formulas, so it is taken as level with them, which narrows the chemical potentials' range or fixes them.", "At a charge of +3 the defect can capture a hole from the valence-band top, which frees 2.99 eV. Its luminescence isn't settled, since its levels aren't, so these numbers are only for information. The atoms then move, by 2.3 amu^½ Å in mass-weighted distance, and give 1.30 eV to phonons, so the emission peaks at 1.69 eV. Of that relaxation, 0.35 eV is the correction for the cell's size, mostly for the ions' polarisation beyond it. The motion and its forces are only those within the cell. By the forces that set off that motion, the phonons' mean energy is 62 meV, and so the Huang–Rhys factor is 21. That makes the band 0.67 eV wide at half its height in the cold, and 0.73 eV at 300 K. The two states' parabolas cross 0.55 eV up, which is the classical barrier to capture without light. Any error in HSE06's gap passes into these energies.", "At a charge of +4 at least one starting structure didn't settle, or rearranged the whole cell, and is left out.", "These further numbers aren't settled. A state at a charge of +2 isn't counted, since this method can't put a further, loosely held electron on the same footing as the trapped first one. States at a charge of +1 and 0 aren't counted, since some of the charge is in a band. Another state at a charge of +4 isn't counted, since the whole cell rearranged. If they are counted, then by r²SCAN's own states, at +4, +3, +2, +1 and 0, without the trapped one, (+3/+2) lies 0.14 eV inside the conduction band, (+2/+1) lies 0.41 eV inside the conduction band, (+1/0) lies 1.12 eV inside the conduction band and the charge is +4 throughout the gap. A carrier in a wide orbital is counted from its band edge there, and moves with it from r²SCAN to HSE06. The energy of so spread an electron depends on the cell. At its one k-point, the perfect crystal's lowest empty level lies 1.10 eV above the conduction-band bottom. The formation energy in mid-gap is then −2.19 eV, under the conditions of growth that favour the defect most.", "Only its likeliest places were calculated, so a lower one may have been missed. At a charge of +4 it has pushed one Zn so far that it may have taken that atom's site, and left that atom as the interstitial. The two may then cost less apart. Only the nearest neighbours are listed, so longer bonds may be left out.", "The remaining notes are on the crystal's structure and ground state.", "Another structure of this formula, one from the Materials Project in space group R3c, lies 23 meV per atom below the crystal."]}, "run_times": {"this_property": ["Our DFT code, r²SCAN single point (10 atoms, 98 k-points): 5 s on 4 vCPUs (AMD EPYC).", "Our DFT code, HSE06 single point with band energies (10 atoms, 98 k-points, bands at 1 k-point): 27 s on 16 vCPUs (AMD EPYC).", "Our DFT code, r²SCAN single point with band energies (10 atoms, 196 k-points, bands at 4 k-points): 8 s on 4 vCPUs (AMD EPYC).", "Our DFT code, r²SCAN DFPT Γ-point phonons, permittivity and Born charges with their ground state (10 atoms, 5×5×5 k-mesh, further k-points of its own for the field's response): 19 s on 16 vCPUs (AMD EPYC).", "pydefect, finite-size charge corrections, 24 runs: 2 to 4 s each on 4 vCPUs, summing to 61 s.", "Its runs, timed or not, include those on the perfect crystal, and any on an element, but not those behind its hull of competing phases."]}}